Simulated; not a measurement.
{"formula": "YIn(AsO4)2", "space_group": "I-4m2", "property": "band gap", "method": {"name": "HSE06, without phonons or spin–orbit coupling, but for the values that name the coupling", "program": "dft"}, "notes": ["Coordinates of k are in the reciprocal axes of the conventional cell."], "structure": {"cell": {"a": 6.975, "c": 6.228}, "sites": [["Y", "2a", 0, 0, 0], ["In", "2c", 0, 0.5, 0.25], ["As", "2b", 0, 0, 0.5], ["As", "2d", 0, 0.5, 0.75], ["O", "8i", 0.1842, 0, 0.6769], ["O", "8i", 0.3198, 0, 0.0698]], "relaxed_in": "r²SCAN", "starting_structure": "a calculated one, made by putting other elements into a structure from the Materials Project or the Crystallography Open Database and relaxing it with the learned potential PET-OMat"}, "values": {"band_gap_eV": 4.5, "gap_type": "direct", "valence_top_at": "Γ", "conduction_bottom_at": "Γ", "least_direct_gap_eV": 4.5, "band_gap_with_spin_orbit_eV": 4.5}, "ground_state": {"method": "r²SCAN", "program": "dft", "energy_above_hull_meV_per_atom": 27, "band_gap_eV": 3.35, "magnetic_order": "none"}, "notes_on_the_results": {"notes": ["The valence bands are as high at a point near k = (0, 0, 0.23), to within 0.01 eV.", "Spin–orbit coupling doesn't change the gap in r²SCAN on this structure, and so is taken not to change HSE06's."], "on_the_method": {"known_error": "In our tests on crystals other than halides to which it gave 4 to 6 eV, HSE06 missed 14 measured band gaps by 0.4 eV on average, nearly always too narrow, and 28 edges of absorption by as much, either way."}}, "run_times": {"this_property": ["HSE06 single point with band energies (12 atoms, 32 k-points, bands at 2 k-points): 16 s on 16 vCPUs (AMD EPYC).", "r²SCAN+SOC single point with band energies (12 atoms, 4×4×4 k-mesh, with a search for the band edges over many further k-points): 16 s on 16 vCPUs (AMD EPYC).", "Together these used 8.5 vCPU-minutes.", "Of these, the runs added for a study of the band edges with spin–orbit coupling (methods run: r²SCAN+SOC) used 4.3 vCPU-minutes.", "A calculation may also rest on runs that weren't added for it."]}}